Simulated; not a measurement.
{"title": "A matched pair for the selective deposition of HfO₂: Hf(NMe₂)₄, with no inhibitor, on W(110) and on InGaZnO₄", "precursor": "Hf(NMe₂)₄ [tetrakis(dimethylamido)hafnium]", "series": ["Selective deposition: Hf(NMe₂)₄ [tetrakis(dimethylamido)hafnium], with no inhibitor, on two surfaces. The first is bare W(110), and the second is each member in turn"], "method": "Plane-wave PAW DFT, on periodic slabs. Learned potentials quenched any glass and proposed the poses and paths, and r²SCAN+rVV10 refined the lowest, so it gives the structures, bond lengths and charges. The other functionals' energies are single points on those structures, with hybrids only where the slab has a gap. A lower pose or path may exist, and only a few sorts of first reaction were searched.", "known_errors": "Such calculations failed our test of whether they predict a measured selectivity. A kinetic rule, which we fixed beforehand, turned their energies into a call of growth on one surface, on the other, or with no selectivity. It was right for 22 of 50 published cases (44%), where always saying “no selectivity” is right for 25. Of the 25 selective cases it got 6 and had 3 backwards, and it called 9 of the other 25 selective. Where all the functionals agreed it was right for 19 of 38. On 24 further cases it got 11, as does that same guess. This tests the slabs, the energies and that rule together, and says nothing of any one energy's accuracy. The simpler comparisons of rates that are given here weren't tested themselves, and neither they nor the methods' agreement should be read as a forecast of whether or where a film grows. Each surface is one small, ideal patch, which is taken to stay as it is. A rate is that of the most reactive site that was found, however scarce, so a face with few such sites can seem as reactive as one with many. Steps, grain boundaries, dirt, later reactions, the precursor's decomposition in the gas and the growth of nuclei are left out, so a ratio of first steps' rates isn't a film's selectivity. This method's transition states missed our check against measurements: r²SCAN+rVV10 put 18 of 19, mostly of small molecules on silicon and metals, lower against the gas than experiments do, and was off by 0.38 eV on average (76% of their mean size, or 3.7 decades in a rate at 250 °C), and rev-vdW-DF2 by 0.30 eV (59%). A second check judged r²SCAN+rVV10's mean errors by pass marks that we fixed beforehand. Its measurements are mostly of small molecules, and its desorptions mostly of weakly bound ones, near 200 K. The 55 free-energy barriers to desorption from metals were 22% off, mostly too high, which passes, but is no better than guessing one value for all (rev-vdW-DF2 was 30% off, mostly too low, and misses). Without Au and Ag r²SCAN+rVV10's error is 32%, which would miss. The 31 on bare oxides and graphite were 18% off, which passes (rev-vdW-DF2 was 29% off, and misses). The 20 prefactors of desorption were 1.5 decades off, mostly too high, which only just passes, but is no better than guessing one value for all. The 16 free-energy barriers to a first reaction on metals were 26% off, mostly too low, which misses (rev-vdW-DF2 was 26% off, mostly too low, and misses). The 14 free-energy barriers to a layer's decomposition on metals were 51% off, mostly too high, which misses, and is no better than guessing one value for all (rev-vdW-DF2 was 50% off, and misses). The worst was four times too high, in a perfect layer that left its fragments no free site, and 3 more layers gave no value. The 10 chances that a precursor reacts at a collision were 4.2 decades off, too high in 8, which misses, and is no better than guessing one value for all (rev-vdW-DF2 was 4.0 decades off, too high in 8, and misses). About half of those references are our estimates from the dose that saturates a face, whereas the calculation is for its best site. The 12 chances that H₂ or CH₄ reacts at a collision with a metal were 1.6 decades off, too high in 12, which passes (rev-vdW-DF2 was 1.0 decades off, too high in 10, and passes). The 43 full layers' densities were 27% off, which misses. On metals the outcome was right for 42 of 43 molecules that react on heating, and 18 of 27 that leave whole, which misses. Another 5 of its slowest cases hadn't ended. No rate was checked for a precursor of Mo, Ru or Hf, on a native oxide, or for any precursor on a layer. The InGaZnO₄ slab isn't in its lowest form. The values here count from the slab as it was prepared, unless they say otherwise.", "definitions": "Energies are electronic ones, in eV, with no zero-point term. A binding energy, a top and a reaction energy count from the surface and the molecule apart, and are negative where they lie lower. A reaction's top is its highest saddle, or what stands in for one, and its products may lie higher still. Its barrier is that top above the whole molecule's bound state, as it's given. No barrier was searched between that state and the gas or a path's start, so the desorption barrier is taken as the binding's size. A reaction's values are those of the site where its path was followed, and its product may lie lower at another. A table of the fastest reaction's rates takes each method's own fastest at each temperature. A star marks what is bound to the surface, and ·H a molecule or ligand that has taken up a hydrogen.", "rates": {"about": "Rates are by transition-state theory, from each named method's energies on r²SCAN+rVV10's structures, with a value for each temperature. The spread is the range of the methods' logarithms. rev-vdW-DF2 and optB88-vdW are close kin, so their agreement shows little. Gases are ideal, with their translation, rigid rotation, symmetry number and spin. Calculated vibrations are r²SCAN+rVV10's harmonic ones, of the whole molecule and of the surface's light atoms that it engages. A small imaginary one counts as real, and any under 50 cm⁻¹ is raised to that. Estimated vibrations come from a rule of ours, which turns a gas's rigid motions into soft vibrations and is fitted to calculated ones, so their prefactors are only typical ones. On 919 calculated states, most of them outside that fit, it misses the free energy's thermal part by 12% on average (about 13-fold in a rate at 280 °C), and by far more with bulky ligands, so it's shifted to match a like calculated state where there is one. Every site is taken to cover 0.2 nm², to match the calculated one, to ignore its neighbours and to trap each molecule that strikes it while it's empty. Desorption follows from that by detailed balance. “At once” marks a constant over kT/h, about 10¹³ s⁻¹, where this theory fails and no spread is given. A reaction's rate is how fast an unreacted site is converted for good, if that were its only reaction. A product can fall back until its by-product leaves, or until a further step uses it up, which is assumed to take a second. Only the time that a site spends unreacted is counted, so a rate can exceed that step's. An H atom that splits off an arriving molecule on a metal is assumed not to return. The rate includes the wait for a molecule, so it can't exceed the collisions, and methods that all reach that limit may still differ on the barrier. Tunnelling, other conformers and a weakly bound molecule's free gliding are left out, so the spread isn't the whole error. These are single steps on an ideal face, and not rates of growth.", "celsius": [150, 250, 350], "pressures_Pa": {"precursor": 10}}, "surfaces": {"W(110)": {"is": "bare W(110)", "work_function_eV": {"r²SCAN+rVV10": 4.99}}, "InGaZnO₄": {"is": "amorphous InGaZnO₄ with 6.9 OH per nm²", "note": "This is one patch of 1.2 nm² of one glass, whose sites differ from each other and from other patches'.", "slab's_band_edges_from_the_vacuum_eV": {"r²SCAN+rVV10": {"highest_filled": -5.87, "lowest_empty": -3.96}, "HSE06-D3(BJ)": {"highest_filled": -6.7, "lowest_empty": -3.64}}}}, "precursor_on_the_clean_surfaces": {"W(110)": {"cell": "1.13 nm², 64 atoms before the gas, 3×3 k-points and 510 eV", "whole_molecule": {"held_by": "3 bonds between its Hf and the face's W and 3 bonds between its N and the face's W", "shortest_distances_Å": {"its Hf to the face's W": 2.97, "its N to the face's W": 2.3}, "its_most_stretched_bond": "Hf–N, by 7%", "bader_charge_of_the_bound_molecule_e": -0.37, "binding_energy_eV": {"r²SCAN+rVV10": -4.02, "rev-vdW-DF2": -3.41, "optB88-vdW": -3.36, "spread": "0.66 eV (16%)"}, "vibrations": "calculated", "desorption": {"log10_prefactor_per_second_at_250_C": 23.8, "log10_rate_constant_per_second": {"r²SCAN+rVV10": [-23.7, -14.6, -8.5], "rev-vdW-DF2": [-16.6, -8.8, -3.6], "optB88-vdW": [-15.9, -8.3, -3.2], "spread": [7.8, 6.3, 5.3]}}}, "fastest_reaction_by_r²SCAN+rVV10_at_250_C": {"equation": "Hf(NMe₂)₄ → C₈H₂₃HfN₄* + H*, by C–H scission", "sort": "scission of one of its C–H bonds", "lengths_at_its_top_Å": {"C–H, parting": 1.48}, "bader_charge_of_the_gas's_atoms_at_its_end_e": -1.24, "barrier_eV": {"r²SCAN+rVV10": 0.4, "rev-vdW-DF2": 0.37, "optB88-vdW": 0.44, "spread": "0.07 eV (18%)"}, "reaction_energy_eV": {"r²SCAN+rVV10": -4.89, "rev-vdW-DF2": -4.13, "optB88-vdW": -3.96, "spread": "0.93 eV (19%)"}, "vibrations": "calculated", "log10_prefactor_per_second_at_250_C": 13.2}, "log10_rate_of_the_fastest_reaction_per_site_per_second": {"r²SCAN+rVV10": [4.1, 4.1, 4.0], "rev-vdW-DF2": [4.1, 4.1, 4.0], "optB88-vdW": [4.1, 4.1, 4.0], "spread": [0.0, 0.0, 0.0]}, "other_reactions": [{"equation": "Hf(NMe₂)₄ → Hf(NMe₂)₃* + NMe₂*", "doubts": ["Some of these results are doubtful; see the notes after them."], "r²SCAN+rVV10": {"reaction_energy_eV": -4.24}, "notes_on_the_results": {"doubts": ["At 250 °C its product mostly falls back.", "One of its bonds parts where no saddle was located, so its saddle is that of another stage."]}}]}, "InGaZnO₄": {"cell": "1.16 nm², 105 atoms before the gas, 1×1 k-points and 540 eV", "doubts": ["Some of these results are doubtful; see the notes after them."], "whole_molecule": {"held_by": "1 bond between its Hf and the face's O, 1 bond between its N and the face's Ga and 1 hydrogen bond between its N and the face's H", "shortest_distances_Å": {"its Hf to the face's O": 2.17, "its N to the face's Ga": 2.0, "its N to the face's H": 1.59}, "its_most_stretched_bond": "Hf–N, by 10%", "bader_charge_of_the_bound_molecule_e": 0.21, "binding_energy_eV": {"r²SCAN+rVV10": -2.8, "rev-vdW-DF2": -2.37, "optB88-vdW": -2.82, "HSE06-D3(BJ)": -2.73, "ωB97M-V": -2.78, "spread": "0.45 eV (16%)"}, "vibrations": "calculated", "desorption": {"log10_prefactor_per_second_at_250_C": 23.0, "log10_rate_constant_per_second": {"r²SCAN+rVV10": [-9.2, -3.1, 1.1], "rev-vdW-DF2": [-4.2, 1.0, 4.5], "optB88-vdW": [-9.6, -3.3, 0.9], "HSE06-D3(BJ)": [-8.4, -2.4, 1.7], "ωB97M-V": [-9.1, -2.9, 1.2], "spread": [5.4, 4.3, 3.6]}}}, "fastest_reaction_by_r²SCAN+rVV10_at_250_C": {"equation": "O–H* + Hf(NMe₂)₄ → O–Hf(NMe₂)₃* + HNMe₂", "doubts": ["Its top is the highest structure on the lowest way through all that DFT's search calculated, and may be no true saddle.", "Some of these results are doubtful; see the notes after them."], "sort": "exchange of its NMe₂ with the face's O–H", "lengths_at_its_top_Å": {"O–H, parting": 1.1, "H–N, forming": 1.46, "Hf–O, forming": 2.17}, "barrier_eV": {"r²SCAN+rVV10": 0.0, "rev-vdW-DF2": 0.0, "optB88-vdW": 0.0, "HSE06-D3(BJ)": 0.01, "spread": "0.01 eV"}, "desorption_barrier_of_the_by_product_eV": {"r²SCAN+rVV10": 0.28, "rev-vdW-DF2": 0.19, "optB88-vdW": 0.25, "HSE06-D3(BJ)": 0.23, "spread": "0.09 eV (32%)"}, "vibrations": "calculated", "log10_prefactor_per_second_at_250_C": 12.4, "notes_on_the_results": {"doubts": ["An approximate top stands in for its transition state, so its rate is rough."]}}, "log10_rate_of_the_fastest_reaction_per_site_per_second": {"r²SCAN+rVV10": [4.1, 4.1, 4.0], "rev-vdW-DF2": [4.1, 4.1, 4.0], "optB88-vdW": [4.1, 4.1, 4.0], "HSE06-D3(BJ)": [4.1, 4.1, 4.0], "spread": [0.0, 0.0, 0.0]}, "other_reactions": [{"equation": "Hf(NMe₂)₄ → Hf(NMe₂)₃* + NMe₂*", "doubts": ["Some of these results are doubtful; see the notes after them."], "r²SCAN+rVV10": {"reaction_energy_eV": -1.89}, "notes_on_the_results": {"doubts": ["At 250 °C its product mostly falls back.", "Its saddle is very loose, or another motion's.", "On its path the molecule comes near its periodic image, so the values include that contact."]}}], "notes_on_the_results": {"doubts": ["The search for poses also met a reacted state (Hf(NMe₂)₄ → HfC₈H₂₄N₄(H)*, with what it took from the face in brackets) at about -3.7 eV in r²SCAN+rVV10, below the bound molecule and every product on the surface that is given. No path to it is given, so the molecule may be held more firmly than these values and rates suggest."]}}}, "comparison": {"about": "These are calculated steps on ideal slabs, and no forecast of whether or where a film grows, even where the methods agree. A rule that we built on such steps called 22 of 50 published cases of selective deposition rightly (44%), where always saying “no selectivity” gets 25. What follows comes from the same states as the rates above. The precursor's uptake is how often an empty site gains it for at least a second. Where the bound molecule stays that long, every collision is assumed to count, less any that a calculated saddle before that state turns back. Otherwise it's the collisions times the chance of its likeliest reaction that leaves its central atom there. It has a range where a product can fall back or carry that atom off, or where the whole molecule, if it ignored its neighbours, would fill most sites but leaves within a second, as the further step that uses that state up takes a second or no time. Where r²SCAN+rVV10 has a by-product leave within that second, its calculated exit is the further step, and gives no range.", "log10_of_the_precursor's_uptake_on_W(110)_over_that_on_InGaZnO₄": {"r²SCAN+rVV10": [0.0, 0.0, 0.0], "rev-vdW-DF2": [0.0, 0.0, 0.0], "optB88-vdW": [0.0, 0.0, 0.0], "spread": [0.0, 0.0, 0.0]}, "at_250_C": "By r²SCAN+rVV10, on W(110) the precursor binds by 4.0 eV and stays, and is assumed to be taken up at every collision, which is an upper limit, as any barrier on its way in is left out. On InGaZnO₄ the precursor binds by 2.8 eV and stays, and is assumed to be taken up at every collision, which is an upper limit, as any barrier on its way in is left out. Its calculated uptake is within tenfold on the two by all 3 methods. It's over 1 s⁻¹ on both by all 3 methods."}, "run_times": {"about": "Measured hours of all the calculations that this pair draws on, most of which other records share. A card is a GPU.", "programs": ["dft", "dft", "PET-MAD-S 1.6.0", "simple-dftd3 1.7"], "r²SCAN+rVV10": {"core_hours": 581.02}, "rev-vdW-DF2": {"core_hours": 21.47}, "optB88-vdW": {"core_hours": 18.86}, "HSE06-D3(BJ)": {"core_hours": 22.26, "card_hours": 0.01}, "ωB97M-V": {"core_hours": 27.05, "card_hours": 0.01}, "searches, and other runs": {"core_hours": 113.06, "card_hours": 0.13}}}